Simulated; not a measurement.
{"formula": "AuPa(PO4)2", "space_group": "C2/m", "property": "Mössbauer parameters", "of": {"nucleus": "197Au"}, "method": {"name": "r²SCAN", "program": "dft", "known_error": "Those of linear gold(I) were 11 to 38% too small, and those of square-planar gold(III) up to 1.9 mm/s off, most of all where the measured one is near zero."}, "notes": ["Spin–orbit coupling is left out, which can move the gradients at and beside Au and Pa. In our tests it moved some heavy elements' by next to nothing, and Bi's in Bi₂Se₃ by over half.", "The remaining notes are on the crystal's structure and ground state.", "Few compounds of Pa have been made, so a missing competing phase is likelier than usual.", "Where empty 5f levels set the gap, that in r²SCAN can be far narrower than a hybrid functional's, and we haven't tested it against measurement.", "With spin–orbit coupling a gap in r²SCAN is usually too narrow, so it needn't be nearer the real one than the gap without."], "structure": {"cell": {"a": 9.501, "b": 5.637, "c": 8.388, "beta": 105.58}, "sites": [["Au", "2a", 0, 0, 0], ["Pa", "2c", 0, 0, 0.5], ["P", "4i", 0.2925, 0, 0.2849], ["O", "4i", 0.1843, 0, 0.3948], ["O", "4i", 0.2168, 0, 0.1031], ["O", "8j", 0.1082, 0.2793, 0.666]], "relaxed_in": "r²SCAN", "starting_structure": "a calculated one from the Alexandria database"}, "values": {"sites": {"Au": {"isomer_shift_mm_per_s": null, "quadrupole_splitting_mm_per_s": -3.58, "Vzz_1e21_V_per_m2": -33.2, "asymmetry": 0.3, "Vzz_axis": "towards a neighbouring O"}}}, "ground_state": {"method": "r²SCAN", "program": "dft", "energy_above_hull_meV_per_atom": 17, "magnetic_order": "none"}, "notes_on_the_results": {"notes": ["The parameters are for atoms at rest. Velocities are for the γ ray of 77.3 keV. The splitting has the sign of eQVzz, for the ground level's tabulated quadrupole moment Q of +547 mb (Stone, IAEA, INDC(NDS)-0833, 2021).", "At Au the isomer shift comes out as +0.05 mm/s.", "By Löwdin's projections in the DFT code, Au's d orbitals hold 9.57 electrons, and dxy + dx²−y² − (dxz + dyz)/2 − dz² is +0.40, with z along the axis of Vzz. These counts move charge from anions to cations, so they compare only between sites with like neighbours, and to about 0.03 electron. A positive imbalance makes Vzz more positive, but uneven p orbitals, which aren't counted, often outweigh it.", "The isomer shift is against a source in Pt, from the density at the nucleus by a straight line that is fitted to the measured shifts of 12 sites. It misses those by nearly a fifth of their range, so the shift isn't given as a value."]}, "run_times": {"this_property": ["r²SCAN single point with electric field gradients (12 atoms, 192 k-points): 60 s on 4 vCPUs (Intel Xeon).", "r²SCAN single point (12 atoms, 192 k-points): 35 s on 4 vCPUs (Intel Xeon).", "Together these used 6.3 vCPU-minutes."]}}